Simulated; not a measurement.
{"formula": "VSi2", "space_group": "P6_422", "property": "relaxed structure and ground state", "method": {"name": "PBE0", "program": "dft", "in_general": "The crystal is relaxed with density functional theory in a plane-wave PAW code, using PBE0, a hybrid functional with a quarter of exact exchange, with spin. DFT starts from a learned potential's guess (PET-MAD or PET-OMat) where that lies near the starting structure, and from the starting structure too where the guess goes far. A few collinear magnetic orders are tried wherever a moment survives, and the relaxation keeps the starting symmetry unless such an order lowers it. All this is at 0 K, for perfectly ordered crystals, without zero-point energy, spin–orbit coupling, a Hubbard U or long-range dispersion forces. Here r²SCAN relaxes each crystal first and searches its magnetic orders. PBE0 then relaxes it again on a coarser k-mesh, and its energy is corrected to the usual mesh by the change that r²SCAN shows between the two. In HSE06, where we tested it, that leaves an error of about 2 meV per atom in an insulator, and up to 20 in a metal. Where both functionals give a crystal no moments and a gap of over 0.15 eV, and r²SCAN shows that the coarser mesh displaces its structure, that is corrected in the same way."}, "notes": ["PBE0 began from r²SCAN's result, and ran on a coarser k-mesh. Its energy is corrected to the usual mesh by the change that r²SCAN shows between the two, which in a metal leaves it uncertain by 5 to 20 meV per atom."], "values": {"volume_Å3_per_atom": 12.34, "density_g_per_cm3": 4.81, "band_gap_eV": 0.0, "magnetic_order": "ferromagnetic", "net_spin_moment_μB_per_formula_unit": 0.24, "largest_atomic_spin_moment_μB": 0.25}, "structure": {"cell": {"a": 4.513, "c": 6.294}, "sites": [["V", "3c", 0.5, 0, 0], ["Si", "6i", 0.1628, 0.3256, 0]], "relaxed_in": "PBE0", "starting_structure": "a measured one from the Crystallography Open Database", "before_relaxation": {"space_group": "P6_422", "cell": {"a": 4.573, "c": 6.374}, "sites": [["V", "3c", 0.5, 0, 0], ["Si", "6i", 0.1626, 0.3252, 0]]}}, "measured": ["Measured at an unlisted temperature: a = 4.573 Å and c = 6.374 Å (Materials Research Society Symposia Proceedings 646 N4.3.1, 2001; COD 1532198). The relaxed volume is 3.8% smaller. In the measured cell, the relaxed fractional coordinates put every atom within 0.01 Å of its measured place."], "notes_on_the_results": {"notes": ["Relaxed VSi₂: space group P6_422, 9 atoms in the primitive cell, 12.34 Å³ per atom, 4.81 g/cm³", "Neighbours: V has 10 Si (4 at 2.48, 4 at 2.59 and 2 at 2.64 Å) and 4 V at 3.08 Å. Si has 5 Si (2 at 2.45, 1 at 2.55 and 2 at 2.64 Å) and 5 V (2 at 2.48, 2 at 2.59 and 1 at 2.64 Å).", "Formation energy: −0.558 eV per atom, from bcc V (space group Im-3m) and Si (space group Fd-3m).", "Magnetism: ferromagnetic, with a net moment of 0.24 μB per formula unit (μ₀M = 0.075 T). The moments within atomic spheres, whose radii are about 0.4 of each atom's shortest bond and so grow with it, are V 0.25 μB. This order is the lowest that a search in r²SCAN found from seven collinear starts. In r²SCAN itself, the best order with opposed spins lies 1.1 meV per V above parallel spins.", "r²SCAN had relaxed the crystal to 12.49 Å³ per atom.", "Band gap (PBE0): none, so it is a metal."]}, "run_times": {"this_calculation": ["r²SCAN single point, 13 runs: from 5 s (9 atoms, 144 k-points) to 83 s (9 atoms, 968 k-points, spin-polarised) on 4 vCPUs, summing to 7.8 min.", "r²SCAN single point, 3 runs (18 atoms, 192 k-points, spin-polarised, light settings): 34 to 47 s each on 16 vCPUs, summing to 2.0 min.", "r²SCAN relaxation (9 atoms, 384 k-points, 4 steps): 19 s on 4 vCPUs (AMD EPYC).", "r²SCAN relaxation (9 atoms, 968 k-points, 4 steps): 19 s on 16 vCPUs (Intel Xeon).", "PBE0 single point, 2 runs (9 atoms, 144 k-points): 44 s and 3.4 min (spin-polarised) on 16 vCPUs.", "PBE0 relaxation, 2 runs (9 atoms, 144 k-points, 4 steps): 1.9 min and 3.3 min (spin-polarised) on 16 vCPUs.", "Together these used 3.6 vCPU-hours."]}}